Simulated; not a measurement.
{"formula": "C14H12CdN8S2", "space_group": "P-1", "property": "surface energy and band edges", "of": {"face": "(0 1 1)", "terminations": ["S (out of CS), with C (out of CH) at 0.32 Å, N (out of HN) at 0.55 Å, Cd at 1.05 Å, HN at 1.56 Å, CH at 1.80 Å, H at 2.00 Å, CS at 2.13 Å and H at 2.64 Å beneath it as cut", "H (out of HN), with H (out of CH) at 0.25 Å, H at 0.44 Å, C (out of CS) at 0.60 Å and H at 1.08 Å beneath it as cut"]}, "method": {"name": "r²SCAN+rVV10 on a slab, with HSE06 for the band edges that are marked so", "program": "dft", "known_error": "In our tests on ten faces, ionisation energies were on average 0.4 eV off in HSE06 and 0.8 in r²SCAN, and up to 1.1 and 1.7 too low (MgO), and seven faces' affinities 0.3 and 0.4 eV off on average, and up to 0.9 and 1.2; the surface energy is untested."}, "notes": ["Layers, chains or molecules can stay where the learned potential left them, with forces under the limit, so the outer atoms' moves are unsure.", "The cut isn't flat, but goes round some atoms.", "The cut breaks 1.6 Cd–N (2.38 Å) bonds per nm², for the two new faces together.", "The slab's two sides differ, so its energy and stress are their means, and any pair of numbers is in the order of the terminations.", "The slab is bare and stoichiometric. A learned potential (PET-OMat) chose its cut and starting positions, from which r²SCAN+rVV10 relaxed it, with its middle held. A reconstruction may have been missed.", "The remaining notes are on the crystal's structure and ground state.", "The gap in r²SCAN+rVV10 is typically 20 to 30% too narrow, by our tests."], "values": {"mean_surface_energy_J_per_m2": 0.19, "ionisation_energy_eV": [6.61, 5.75], "electron_affinity_eV": [4.54, 3.68], "ionisation_energy_hse06_eV": [7.18, 6.31], "electron_affinity_hse06_eV": [4.17, 3.3], "mean_tensile_surface_stress_averaged_over_directions_N_per_m": 0.2, "outer_atoms_move_out_from_slab_middle_A": [{"S": 0.17}, {"H": 0.1}]}, "structure": {"cell": {"a": 5.959, "b": 7.328, "c": 10.306, "alpha": 70.77, "beta": 81.74, "gamma": 84.43}, "sites": [["Cd", "1a", 0, 0, 0], ["C", "2i", 0.1018, 0.2002, 0.3646], ["C", "2i", 0.1175, 0.1133, 0.2612], ["C", "2i", 0.2196, 0.7328, 0.8048], ["C", "2i", 0.2319, 0.6452, 0.703], ["C", "2i", 0.2733, 0.2885, 0.5461], ["C", "2i", 0.2771, 0.162, 0.4589], ["C", "2i", 0.5009, 0.2249, 0.8837], ["N", "2i", 0.0433, 0.8532, 0.8223], ["N", "2i", 0.0735, 0.6778, 0.6187], ["N", "2i", 0.319, 0.1648, 0.9096], ["N", "2i", 0.4196, 0.0179, 0.4554], ["H", "2i", 0.1236, 0.2634, 0.6236], ["H", "2i", 0.2607, 0.016, 0.2471], ["H", "2i", 0.252, 0.4403, 0.4834], ["H", "2i", 0.35, 0.7057, 0.8732], ["H", "2i", 0.375, 0.5472, 0.6893], ["H", "2i", 0.4258, 0.2608, 0.5976], ["S", "2i", 0.2485, 0.6853, 0.1584]], "relaxed_in": "r²SCAN+rVV10", "starting_structure": "a measured one from the Crystallography Open Database", "slab": {"atoms": 111, "thickness_A": 20.2, "surface_cell": {"a": 5.96, "b": 10.5, "gamma": 94.2}}}, "ground_state": {"method": "r²SCAN+rVV10", "program": "dft", "energy_above_hull_meV_per_atom": 273, "magnetic_order": "none"}, "notes_on_the_results": {"notes": ["The remaining notes are on the crystal's structure and ground state.", "Its volume ends 5% smaller than in the measured structure from which it began. The calculation leaves out thermal and zero-point expansion."]}, "run_times": {"this_property": ["The learned potential PET-OMat, first guess at the structure, which DFT may not use (37 atoms): 17 s on 4 vCPUs (AMD EPYC).", "The learned potential PET-OMat, screening and relaxations of candidate slabs, 4 runs: from 12 s (at most 200 atoms) to 14 min (at most 128 atoms, 13 faces) on 16 vCPUs, summing to 20 min.", "r²SCAN+rVV10 relaxation in a fixed cell, 6 runs (cell with vacuum): from 54 s (74 atoms, 9 k-points, 11 steps) to 4.0 min (111 atoms, 6 k-points, 19 steps) on 16 vCPUs (Intel Xeon), summing to 15 min.", "r²SCAN+rVV10 single point, 14 runs: from 8 s (37 atoms, 32 k-points) to 52 s (111 atoms, 8 k-points, cell with vacuum) on 16 vCPUs, summing to 6.2 min.", "r²SCAN+rVV10 single point with band energies, 5 runs: from 6 s (37 atoms, 24 k-points, bands at 1 k-point) to 2.2 min (111 atoms, 8 k-points, bands at 22 k-points, cell with vacuum) on 16 vCPUs, summing to 5.3 min.", "HSE06 single point with band energies (37 atoms, 24 k-points, bands at 1 k-point): 40 s on 16 vCPUs (AMD EPYC).", "HSE06 single point, 3 runs (74 atoms, 6 k-points, cell with vacuum): 62 s to 2.2 min each on 16 vCPUs, summing to 5.1 min.", "Together these used 14 vCPU-hours.", "These runs were for 3 cuts of its faces together."]}}